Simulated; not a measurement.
{"conductor": "NiSi (MnP type)", "space_group": "Pnma (62)", "shape": "a free-standing (100) film with both faces ending in Si that, as cut, lies 0.87 Å above the next layer, of Ni", "atoms_in_the_bare_cut's_repeat": "Ni24Si24", "nominal_thickness_nm_at_r²SCAN's_lattice": 3.07, "series": ["The (100) films of NiSi (MnP type) with both faces ending in Si that, as cut, lies 0.87 Å above the next layer, of Ni", "Conductors' bare films of about 3 nm in thickness"], "about": "The ballistic conductance counts the channels that are open along the current, with the atoms at rest. It's the most that this perfect periodic structure could pass, with ideal contacts, and isn't a resistivity: a real line conducts far less once it's longer than a mean free path, and roughness can scatter its surface's states most.", "method": "Plane-wave PAW DFT in VASP, in r²SCAN, PBEsol and RPBE, at 450 eV, with the datasets Si and Ni, about 15 Å of vacuum and no dipole correction. The structure is r²SCAN's, and in PBEsol and RPBE it's scaled evenly to that method's own bulk volume, without being relaxed again. The self-consistent run, which gives the work function, has a Gaussian smearing of 0.06 eV, and k-points that span 60 Å or more. In its fixed potential we took the bands and their slopes at 126 k-points in r²SCAN. Our own script then continued each level linearly across its cell of that mesh, found the chemical potential at 300 K, and averaged the number of open channels over the electrons' energies. The bulk's values are calculated likewise, along the same direction. The nominal thickness is that of a layer that holds the conductor's atoms at the bulk's mean volume for an atom. The excess energy is at 0 K, over as much of the bulk crystal as its atoms make. 1 fΩ m² is 10⁻¹⁵ Ω m², and one quantum is 77.5 µS.", "structure_found_by": "It's a flat cut through the crystal. It keeps r²SCAN's bulk lattice along its plane, in the shortest repeat. PBEsol relaxed all its atoms, both as cut and from a shaken start with no symmetry. The shaken one ended no lower, to within 13 meV, so r²SCAN then relaxed the other. Longer repeats and other packings weren't searched, so it needn't be the lowest form, and a real film might reconstruct or break up. r²SCAN's relaxation has 0.1 eV of smearing, and k-points that span 40 Å or more. With those it also tried a start with parallel moments and one with mixed signs. No moment of 0.1 μB stayed that lowers the cell by 3 meV, so the final runs start with no spin.", "tests": "Our sums gave free electrons' exact conductance within 1% in one, two and three dimensions, but they can miscount at a node or a small gap, usually upwards, unless the mesh there is very fine. Several metals' bulk conductances are within about 1% of those that a second code, our DFT code, gave by another method, and CoSi's and CuAl2's within 3%. A finer mesh moved most tested bulks' by at most about 1%. In seven films, of Cu, Ru, Mo, NiAl, MoP, CoSi and NbAs, a cutoff of 600 eV, 5 Å more vacuum, denser k-points or a finer mesh for the bands moved r²SCAN's conductance by at most 1.1%, its excess energy by 0.4% and its work function by 0.03 eV (0.7%). ", "lab_check": "The conductance hasn't been checked against measurements. The work functions missed our check, on 24 clean faces of ten elements, in films of 1.5 nm or more, against Derry, Kern and Worth's recommended values (as arXiv:1902.07811 quotes them). On average r²SCAN's were 0.28 eV (5.9%) off, PBEsol's 0.20 eV (4.2%) and RPBE's 0.41 eV (8.7%), mostly too low, where our mark was 5%. Their changes between faces were 38 to 43% off, against a mark of 35%, though about 89% had the right sign.", "results": {"r²SCAN": {"ballistic_conductance_along": {"[010]": {"in_quanta_of_2e2_over_h_per_nm_of_width": 19.7, "per_area_of_the_cross_section_per_fOhm_m2": 0.497, "the_bulk's_per_fOhm_m2": 0.566, "over_the_bulk's": 0.878, "quanta_with_the_chemical_potential_shifted_by_eV": {"-0.2": 20.3, "-0.1": 20.3, "+0.1": 20.3, "+0.2": 18.8}, "conductivity_over_the_bulk's_if_all_states_had_one_lifetime": 0.626}, "[001]": {"in_quanta_of_2e2_over_h_per_nm_of_width": 15.5, "per_area_of_the_cross_section_per_fOhm_m2": 0.391, "the_bulk's_per_fOhm_m2": 0.502, "over_the_bulk's": 0.778, "quanta_with_the_chemical_potential_shifted_by_eV": {"-0.2": 14.2, "-0.1": 15.4, "+0.1": 16.2, "+0.2": 16.5}, "conductivity_over_the_bulk's_if_all_states_had_one_lifetime": 0.536}}, "density_of_states_at_the_chemical_potential_per_eV_and_atom_of_the_conductor": 0.321, "the_bulk's_density_of_states": 0.248, "work_function_eV": 4.92, "excess_energy_eV_per_atom": 0.113, "excess_energy_per_nominal_surface_J_m2": 2.34}, "PBEsol": {"lengths_scaled_by": 0.9976, "ballistic_conductance_along": {"[010]": {"in_quanta_of_2e2_over_h_per_nm_of_width": 20.0, "per_area_of_the_cross_section_per_fOhm_m2": 0.505, "the_bulk's_per_fOhm_m2": 0.577, "over_the_bulk's": 0.875, "quanta_with_the_chemical_potential_shifted_by_eV": {"-0.2": 20.7, "-0.1": 20.5, "+0.1": 20.5, "+0.2": 19.3}, "conductivity_over_the_bulk's_if_all_states_had_one_lifetime": 0.621}, "[001]": {"in_quanta_of_2e2_over_h_per_nm_of_width": 15.7, "per_area_of_the_cross_section_per_fOhm_m2": 0.398, "the_bulk's_per_fOhm_m2": 0.511, "over_the_bulk's": 0.778, "quanta_with_the_chemical_potential_shifted_by_eV": {"-0.2": 14.5, "-0.1": 15.7, "+0.1": 16.2, "+0.2": 16.9}, "conductivity_over_the_bulk's_if_all_states_had_one_lifetime": 0.539}}, "density_of_states_at_the_chemical_potential_per_eV_and_atom_of_the_conductor": 0.333, "the_bulk's_density_of_states": 0.258, "work_function_eV": 4.89, "excess_energy_eV_per_atom": 0.118, "excess_energy_per_nominal_surface_J_m2": 2.45}, "RPBE": {"lengths_scaled_by": 1.0158, "ballistic_conductance_along": {"[010]": {"in_quanta_of_2e2_over_h_per_nm_of_width": 19.4, "per_area_of_the_cross_section_per_fOhm_m2": 0.483, "the_bulk's_per_fOhm_m2": 0.563, "over_the_bulk's": 0.858, "quanta_with_the_chemical_potential_shifted_by_eV": {"-0.2": 20.0, "-0.1": 19.8, "+0.1": 19.8, "+0.2": 18.6}, "conductivity_over_the_bulk's_if_all_states_had_one_lifetime": 0.602}, "[001]": {"in_quanta_of_2e2_over_h_per_nm_of_width": 15.9, "per_area_of_the_cross_section_per_fOhm_m2": 0.395, "the_bulk's_per_fOhm_m2": 0.49, "over_the_bulk's": 0.806, "quanta_with_the_chemical_potential_shifted_by_eV": {"-0.2": 14.7, "-0.1": 15.5, "+0.1": 16.5, "+0.2": 16.9}, "conductivity_over_the_bulk's_if_all_states_had_one_lifetime": 0.575}}, "density_of_states_at_the_chemical_potential_per_eV_and_atom_of_the_conductor": 0.353, "the_bulk's_density_of_states": 0.276, "work_function_eV": 4.73, "excess_energy_eV_per_atom": 0.094, "excess_energy_per_nominal_surface_J_m2": 1.89}}, "agreement_on_the_conductance_per_area": {"[010]": {"range_across_methods_as_percent_of_their_mean": 4, "it_is": "below the bulk's in every method"}, "[001]": {"range_across_methods_as_percent_of_their_mean": 2, "it_is": "below the bulk's in every method"}}, "inside_the_film": {"about": "In r²SCAN. The shares of the conductance along [010] weigh each state by its projections on the atoms' spheres, which favour d orbitals.", "layers": 48, "spacings_of_the_top_layers_in_the_bulk_and_here_A": [[0.876, 0.813], [0.08, 0.068], [0.876, 0.773]], "percent_of_the_conductance_by_layer_from_the_top": [["Si", 1.5], ["Ni", 5.6], ["Ni", 4.7], ["Si", 0.8], ["Si", 1.1], ["Ni", 3.3], ["Ni", 3.6], ["Si", 0.7], ["Si", 0.8], ["Ni", 3.1], ["Ni", 3.0], ["Si", 0.7], ["Si", 0.7], ["Ni", 2.9], ["Ni", 2.9], ["Si", 0.7], ["Si", 0.7], ["Ni", 2.8], ["Ni", 2.8], ["Si", 0.7], ["Si", 0.7], ["Ni", 2.7], ["Ni", 2.7], ["Si", 0.7], ["Si", 0.7], ["Ni", 2.7], ["Ni", 2.7], ["Si", 0.7], ["Si", 0.7], ["Ni", 2.8], ["Ni", 2.8], ["Si", 0.7], ["Si", 0.7], ["Ni", 2.9], ["Ni", 2.9], ["Si", 0.7], ["Si", 0.7], ["Ni", 3.0], ["Ni", 3.1], ["Si", 0.8], ["Si", 0.7], ["Ni", 3.6], ["Ni", 3.3], ["Si", 1.1], ["Si", 0.8], ["Ni", 4.7], ["Ni", 5.6], ["Si", 1.5]], "surface_states": {"about": "States with over three quarters of their weight within 5 Å of the outermost atoms. We haven't tested which of them are topological.", "percent_of_the_conductance": 4, "percent_of_the_atoms_that_lie_there": 33}}, "structure_in_r²SCAN": {"repeat_A": [[3.3378, 0.0, 0.0], [0.0, 5.5713, 0.0]], "currents'_directions": {"[010]": [1.0, 0.0, 0.0], "[001]": [0.0, 1.0, 0.0]}, "atoms_A": [["Si", 2.503, 3.271, 7.612], ["Ni", 2.503, 1.1, 8.425], ["Ni", 0.834, 4.546, 8.493], ["Si", 0.834, 2.291, 9.265], ["Si", 2.503, 5.113, 10.046], ["Ni", 2.503, 1.731, 10.967], ["Ni", 0.834, 3.807, 11.02], ["Si", 0.834, 0.441, 11.882], ["Si", 2.503, 3.246, 12.626], ["Ni", 2.503, 1.044, 13.511], ["Ni", 0.834, 4.52, 13.601], ["Si", 0.834, 2.323, 14.449], ["Si", 2.503, 5.108, 15.191], ["Ni", 2.503, 1.732, 16.067], ["Ni", 0.834, 3.835, 16.147], ["Si", 0.834, 0.463, 17.021], ["Si", 2.503, 3.248, 17.747], ["Ni", 2.503, 1.053, 18.626], ["Ni", 0.834, 4.519, 18.702], ["Si", 0.834, 2.323, 19.582], ["Si", 2.503, 5.108, 20.306], ["Ni", 2.503, 1.733, 21.183], ["Ni", 0.834, 3.838, 21.264], ["Si", 0.834, 0.463, 22.135], ["Si", 2.503, 3.249, 22.865], ["Ni", 2.503, 1.053, 23.736], ["Ni", 0.834, 4.519, 23.817], ["Si", 0.834, 2.322, 24.694], ["Si", 2.503, 5.109, 25.418], ["Ni", 2.503, 1.734, 26.298], ["Ni", 0.834, 3.838, 26.374], ["Si", 0.834, 0.463, 27.253], ["Si", 2.503, 3.248, 27.979], ["Ni", 2.503, 1.049, 28.853], ["Ni", 0.834, 4.518, 28.933], ["Si", 0.834, 2.322, 29.809], ["Si", 2.503, 5.108, 30.551], ["Ni", 2.503, 1.734, 31.399], ["Ni", 0.834, 3.829, 31.489], ["Si", 0.834, 0.461, 32.374], ["Si", 2.503, 3.226, 33.118], ["Ni", 2.503, 1.022, 33.98], ["Ni", 0.834, 4.516, 34.033], ["Si", 0.834, 2.327, 34.954], ["Si", 2.503, 5.077, 35.735], ["Ni", 2.503, 1.76, 36.507], ["Ni", 0.834, 3.886, 36.575], ["Si", 0.834, 0.486, 37.388]]}, "run_times": ["r²SCAN relaxation of a bulk crystal, in VASP, 2 runs (8 atoms): 88 to 351 s each on 16 vCPUs (AMD EPYC).", "r²SCAN bands of a bulk crystal, in VASP (8 atoms): 718 s on 32 vCPUs (AMD EPYC).", "PBEsol relaxation of a bulk crystal, in VASP, which ended unfinished (8 atoms): 273 s on 16 vCPUs (AMD EPYC).", "PBEsol relaxation of a bulk crystal, in VASP (8 atoms): 122 s on 16 vCPUs (AMD EPYC).", "PBEsol bands of a bulk crystal, in VASP (8 atoms): 364 s on 32 vCPUs (AMD EPYC).", "RPBE relaxation of a bulk crystal, in VASP, which ended unfinished (8 atoms): 314 s on 16 vCPUs (AMD EPYC).", "RPBE relaxation of a bulk crystal, in VASP (8 atoms): 87 s on 16 vCPUs (AMD EPYC).", "RPBE bands of a bulk crystal, in VASP (8 atoms): 421 s on 32 vCPUs (AMD EPYC).", "PBEsol relaxation of a film, in VASP, 2 runs (48 atoms): 2,013 to 2,954 s each on 32 vCPUs (AMD EPYC).", "r²SCAN relaxation of a film, in VASP (48 atoms): 2,741 s on 32 vCPUs (AMD EPYC).", "r²SCAN single point of a film, in VASP, 2 runs (48 atoms): 6,547 to 7,885 s each on 32 vCPUs (AMD EPYC, Intel Xeon).", "r²SCAN bands of a film, in VASP (48 atoms): 8,947 s on 32 vCPUs (AMD EPYC).", "r²SCAN single point of a bulk crystal, in VASP (8 atoms): 217 s on 16 vCPUs (Intel Xeon).", "PBEsol bands of a film, in VASP (48 atoms): 4,148 s on 32 vCPUs (AMD EPYC).", "PBEsol single point of a bulk crystal, in VASP (8 atoms): 86 s on 16 vCPUs (Intel Xeon).", "RPBE bands of a film, in VASP (48 atoms): 5,005 s on 32 vCPUs (AMD EPYC).", "RPBE single point of a bulk crystal, in VASP (8 atoms): 93 s on 16 vCPUs (Intel Xeon)."]}